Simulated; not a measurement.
{"material": "amorphous SiO₂/largely crystalline HfO₂ with an oxide layer of 75% Ge and 25% Ba", "family": "dipole layers between amorphous silica and largely crystalline hafnia", "design": {"dopant": "Ba", "codopant": "Ge", "share": 75}, "added_cations_1e14_per_cm2": {"Ba": 1.81, "Ge": 5.44}, "method": "Learned potentials made this structure. NEP89 quenched the two films, and PET-MAD relaxed them, and then, with every mass set to 25 u, melted the middle of the stack at 5000 K, held it at 3200 K for 4.5 ps, cooled it to 1400 K in 9 ps and then to 100 K, and relaxed it. r²SCAN at 500 eV (PAW, Γ point, dipole correction) then relaxed it for up to 12 steps, towards 0.12 eV/Å. Atoms tagged 0 stayed where the potentials put them, and those tagged 2 moved as one body. The undoped stacks' and crystalline oxides' values were calculated beforehand in the DFT code, with the same PAW files. A threshold shift is the vacuum step of a blank, which is the same stack with a layer of HfO₂, less this stack's.", "check_against_measurements": "This method missed its check: for six elements, differences between mean shifts were 0.32 V off, where 0.25 was allowed and predicting no change gives 0.44. That supports a large change's direction, and not its size. The other quantities are unchecked. No measured shift was compared for Ba. No measured shift was compared for Ge.", "limits": "There is no silicon channel, gate metal or fixed charge, and the layer was put at the interface by hand. The potentials have no explicit long-range electrostatics. PET-MAD's energies favour large dipoles more than r²SCAN's do, so it probably exaggerates differences between layers. The slab's free faces can set its gap. The melt's height is fixed by an assumed volume for each oxide, which the added thickness mostly repeats.", "note": "This is one small glass. Its step scatters from glass to glass by 0.6 to 1.2 V, depending on the layer, so only the mean of many is a prediction. A state's shares are as the DFT code divides it among the atoms, and another division would give other shares.", "zero_of_the_shifts": "The blank only adds HfO₂ to HfO₂, which should shift nothing, yet its vacuum step lies 0.26 ± 0.05 V from that of the stack with no layer, for an unknown cause. So the zero of these shifts is unsure by about that much, and those from the blank were mostly more negative than the measured ones.", "threshold_shift_of_all_cells_V": {"mean": -0.513, "standard_error": 0.077, "cells": 126, "mean_from_the_stack_with_no_layer": -0.243}, "r2SCAN": {"vacuum_step_hafnia_less_silica_eV": 0.072, "slab_gap_eV": 3.228, "highest_filled_state_shares": {"Si": 0.0, "O": 0.95, "Hf": 0.05, "Ba": 0.0, "Ge": 0.0}, "lowest_empty_state_shares": {"Si": 0.07, "O": 0.61, "Hf": 0.02, "Ba": 0.02, "Ge": 0.28}, "threshold_shift_V": -2.214, "largest_force_left_eV_per_angstrom": 0.117, "dopants": {"Ba": {"effective_coordination_number": 7.21, "oxygen_bond_angstrom": 2.826, "share_of_its_oxygens_on_Si": 0.73, "share_of_its_oxygens_on_Hf": 0.13}, "Ge": {"effective_coordination_number": 4.18, "oxygen_bond_angstrom": 1.78, "share_of_its_oxygens_on_Si": 0.57, "share_of_its_oxygens_on_Hf": 0.29}}, "Si_O_Si_bridges": 40, "oxygens_on_one_Si": 17, "O_O_bonds": 0}, "structure_from_the_learned_potentials": {"cell_angstrom": [10.5, 10.5, 29.0], "elements": "Si Si O O O Si O Si Si O O Si O O Si O O O O O O Si O O Si Si Si Si O O O Si O O O O Si O Si O O O O O Si O O O Si O O Si O Si O O Si O O O Si O Si O O O O O Si O Si O Hf O Hf O O O O O O O O O Hf Hf Hf Hf O O O O O O O Hf Hf Hf O O O O O Hf Hf O O O O Hf O Hf O O O Hf O Hf Hf O Hf O O Hf O O O O Hf Hf Hf O Hf O O O O O Hf O Hf O O O O Ba Ge Ge O O O Ge Ge Ge O O Ge O O O O O O O O Ba", "tags": "1101001110111000010010110100001001100010000000110111110001011111001110111111111111212121212221121122212222212222121221221212122121211121211112221111111111111111111111", "positions_angstrom": [[2.318, 5.918, 14.596], [5.668, 7.51, 9.628], [6.332, 1.3, 5.15], [5.742, 3.089, 9.797], [5.314, 8.679, 8.357], [4.929, 1.329, 6.004], [7.691, 2.307, 11.231], [8.973, 5.244, 12.268], [3.996, 1.337, 16.536], [9.841, 3.925, 6.877], [7.722, 4.81, 11.312], [6.653, 1.195, 11.905], [1.222, 3.463, 11.472], [1.359, 10.039, 5.396], [8.41, 9.022, 7.344], [3.289, 8.158, 5.577], [5.456, 6.79, 6.373], [10.32, 5.596, 11.399], [3.045, 9.826, 7.589], [9.927, 9.384, 6.915], [4.633, 6.263, 9.935], [8.284, 3.799, 7.339], [3.107, 2.67, 9.996], [1.278, 0.052, 14.617], [10.483, 0.13, 6.042], [7.289, 5.152, 16.253], [7.74, 1.018, 5.924], [6.879, 6.454, 7.068], [4.402, 2.863, 6.084], [0.426, 1.409, 6.912], [1.082, 0.974, 10.683], [3.821, 6.833, 6.356], [3.861, 0.31, 5.313], [0.119, 2.555, 15.093], [1.472, 5.185, 15.749], [8.003, 7.577, 6.739], [0.567, 2.962, 7.303], [3.082, 6.84, 7.834], [1.483, 2.439, 10.197], [7.867, 2.301, 6.911], [8.279, 9.181, 8.936], [9.19, 0.723, 5.17], [6.716, 6.516, 8.687], [3.444, 5.372, 5.729], [4.472, 10.071, 8.363], [1.948, 3.514, 6.729], [6.859, 1.189, 13.505], [4.232, 0.43, 9.716], [2.856, 9.693, 5.959], [8.692, 6.635, 13.075], [9.331, 4.061, 13.372], [3.422, 5.751, 9.06], [6.885, 7.847, 10.719], [9.296, 3.515, 14.954], [8.104, 3.951, 8.93], [0.556, 2.949, 8.921], [3.469, 4.04, 6.679], [1.933, 5.789, 18.98], [7.447, 10.14, 6.706], [0.635, 8.46, 12.904], [7.265, 3.594, 10.276], [5.973, 9.112, 13.473], [1.363, 5.086, 11.535], [1.934, 5.58, 12.997], [3.98, 4.497, 8.184], [5.157, 0.792, 7.537], [2.165, 5.61, 10.166], [7.193, 10.392, 11.113], [4.554, 1.992, 10.212], [7.414, 4.981, 6.643], [7.884, 9.066, 10.48], [9.315, 8.81, 11.209], [7.011, 9.984, 15.027], [4.044, 7.804, 18.122], [7.702, 6.576, 19.641], [3.192, 9.128, 12.905], [4.464, 10.14, 19.214], [7.216, 10.402, 18.863], [6.662, 6.158, 15.124], [7.54, 2.795, 18.229], [5.907, 5.318, 19.924], [9.46, 2.818, 20.254], [2.37, 9.67, 23.842], [5.825, 7.835, 20.09], [2.368, 2.986, 22.316], [2.198, 4.52, 17.516], [5.868, 8.235, 22.322], [7.859, 1.611, 19.708], [4.118, 6.831, 21.836], [5.777, 2.522, 20.145], [9.37, 9.666, 23.846], [7.618, 9.353, 22.029], [2.368, 1.61, 23.788], [9.272, 8.149, 20.22], [2.431, 2.808, 20.203], [4.12, 0.32, 23.413], [2.55, 9.283, 18.457], [0.436, 6.988, 19.718], [2.369, 6.86, 23.791], [0.618, 9.353, 22.026], [0.621, 6.832, 21.835], [2.115, 0.369, 19.603], [0.618, 4.103, 22.023], [5.868, 2.986, 22.316], [7.62, 0.319, 23.414], [2.366, 4.418, 23.843], [7.617, 6.833, 21.835], [0.987, 3.095, 17.954], [4.117, 1.582, 21.832], [7.619, 5.57, 23.415], [0.621, 1.581, 21.83], [9.369, 2.986, 22.316], [9.471, 5.718, 19.41], [5.87, 4.414, 23.845], [7.092, 5.524, 17.786], [4.118, 5.57, 23.417], [7.62, 1.582, 21.831], [5.89, 8.985, 18.312], [0.619, 5.569, 23.414], [9.369, 6.856, 23.789], [0.628, 1.849, 19.497], [4.119, 4.104, 22.028], [8.5, 10.054, 16.381], [9.369, 8.236, 22.32], [9.588, 0.466, 19.446], [4.122, 9.356, 22.025], [9.369, 1.606, 23.785], [8.677, 9.462, 13.823], [2.37, 8.236, 22.319], [3.924, 1.446, 19.805], [0.62, 0.32, 23.412], [3.825, 5.391, 14.932], [4.112, 6.495, 19.626], [7.749, 7.975, 18.171], [5.868, 9.664, 23.85], [4.939, 6.582, 12.792], [9.369, 4.416, 23.843], [4.096, 4.869, 18.144], [5.887, 3.859, 18.487], [0.594, 8.455, 18.24], [9.163, 9.498, 18.147], [5.87, 1.604, 23.783], [7.619, 4.104, 22.026], [5.866, 6.855, 23.791], [6.213, 3.868, 16.184], [9.943, 1.179, 12.743], [4.805, 8.339, 12.513], [5.36, 5.534, 14.111], [5.886, 9.165, 16.34], [2.725, 2.212, 15.896], [8.107, 2.423, 15.068], [9.373, 8.229, 12.892], [1.153, 1.34, 15.989], [6.359, 2.662, 14.79], [2.448, 8.007, 20.182], [3.326, 10.403, 16.816], [1.886, 8.987, 14.064], [0.59, 0.556, 17.393], [8.838, 4.766, 15.872], [5.831, 3.875, 13.588], [4.547, 8.501, 10.784], [2.185, 7.53, 14.96], [5.097, 1.587, 11.697], [5.346, 1.348, 15.519], [4.425, 2.176, 17.884], [1.882, 9.071, 10.425]]}, "structure_after_r2SCAN": {"cell_angstrom": [10.5, 10.5, 29.0], "elements": "Si Si O O O Si O Si Si O O Si O O Si O O O O O O Si O O Si Si Si Si O O O Si O O O O Si O Si O O O O O Si O O O Si O O Si O Si O O Si O O O Si O Si O O O O O Si O Si O Hf O Hf O O O O O O O O O Hf Hf Hf Hf O O O O O O O Hf Hf Hf O O O O O Hf Hf O O O O Hf O Hf O O O Hf O Hf Hf O Hf O O Hf O O O O Hf Hf Hf O Hf O O O O O Hf O Hf O O O O Ba Ge Ge O O O Ge Ge Ge O O Ge O O O O O O O O Ba", "tags": "1101001110111000010010110100001001100010000000110111110001011111001110111111111111212121212221121122212222212222121221221212122121211121211112221111111111111111111111", "positions_angstrom": [[2.293, 5.951, 14.498], [5.651, 7.514, 9.629], [6.332, 1.3, 5.15], [5.717, 3.104, 9.756], [5.314, 8.679, 8.357], [4.929, 1.329, 6.004], [7.692, 2.316, 11.147], [8.962, 5.253, 12.169], [3.977, 1.308, 16.258], [9.841, 3.925, 6.877], [7.667, 4.84, 11.268], [6.669, 1.19, 11.798], [1.225, 3.469, 11.45], [1.359, 10.039, 5.396], [8.41, 9.022, 7.344], [3.289, 8.158, 5.577], [5.456, 6.79, 6.373], [10.284, 5.579, 11.254], [3.045, 9.826, 7.589], [9.927, 9.384, 6.915], [4.65, 6.234, 9.918], [8.284, 3.799, 7.339], [3.097, 2.675, 9.968], [1.241, 0.089, 14.529], [10.483, 0.13, 6.042], [7.246, 5.156, 16.032], [7.74, 1.018, 5.924], [6.879, 6.454, 7.068], [4.402, 2.863, 6.084], [0.426, 1.409, 6.912], [1.089, 0.964, 10.654], [3.821, 6.833, 6.356], [3.861, 0.31, 5.313], [0.089, 2.572, 14.961], [1.433, 5.191, 15.629], [8.003, 7.577, 6.739], [0.567, 2.962, 7.303], [3.082, 6.84, 7.834], [1.482, 2.435, 10.192], [7.867, 2.301, 6.911], [8.279, 9.181, 8.936], [9.19, 0.723, 5.17], [6.716, 6.516, 8.687], [3.444, 5.372, 5.729], [4.472, 10.071, 8.363], [1.948, 3.514, 6.729], [6.904, 1.193, 13.38], [4.206, 0.44, 9.695], [2.856, 9.693, 5.959], [8.735, 6.622, 13.015], [9.344, 4.053, 13.23], [3.422, 5.752, 9.056], [6.878, 7.831, 10.71], [9.283, 3.539, 14.812], [8.104, 3.951, 8.93], [0.556, 2.949, 8.921], [3.469, 4.04, 6.679], [1.836, 5.597, 18.725], [7.447, 10.14, 6.706], [0.663, 8.452, 12.854], [7.231, 3.612, 10.25], [5.998, 9.15, 13.268], [1.325, 5.092, 11.471], [1.866, 5.643, 12.911], [3.98, 4.497, 8.184], [5.157, 0.792, 7.537], [2.159, 5.614, 10.126], [7.215, 10.399, 11.015], [4.54, 2.0, 10.185], [7.414, 4.981, 6.643], [7.888, 9.038, 10.471], [9.332, 8.773, 11.156], [6.993, 9.997, 14.874], [3.966, 7.754, 17.822], [7.647, 6.508, 19.363], [3.179, 9.171, 12.828], [4.398, 10.082, 18.913], [7.14, 10.339, 18.601], [6.629, 6.15, 14.895], [7.488, 2.749, 17.935], [5.856, 5.242, 19.684], [9.439, 2.731, 19.916], [2.316, 9.606, 23.526], [5.756, 7.766, 19.782], [2.314, 2.922, 22.001], [2.235, 4.385, 17.286], [5.813, 8.171, 22.006], [7.796, 1.543, 19.407], [4.064, 6.767, 21.52], [5.73, 2.445, 19.848], [9.315, 9.602, 23.531], [7.563, 9.289, 21.714], [2.313, 1.546, 23.473], [9.229, 8.073, 19.901], [2.359, 2.75, 19.839], [4.066, 0.256, 23.098], [2.464, 9.237, 18.157], [0.385, 6.869, 19.415], [2.314, 6.796, 23.476], [0.564, 9.289, 21.71], [0.567, 6.768, 21.519], [2.081, 0.251, 19.424], [0.564, 4.039, 21.708], [5.814, 2.922, 22.001], [7.565, 0.255, 23.099], [2.312, 4.354, 23.527], [7.562, 6.769, 21.52], [1.035, 2.786, 17.485], [4.063, 1.518, 21.517], [7.564, 5.506, 23.099], [0.566, 1.517, 21.515], [9.314, 2.922, 22.0], [9.395, 5.622, 19.142], [5.815, 4.35, 23.53], [7.016, 5.501, 17.558], [4.064, 5.506, 23.102], [7.565, 1.518, 21.516], [5.832, 8.93, 18.028], [0.565, 5.505, 23.098], [9.315, 6.792, 23.474], [0.572, 1.683, 19.244], [4.064, 4.04, 21.713], [8.472, 10.067, 16.208], [9.314, 8.172, 22.005], [9.518, 0.348, 19.229], [4.067, 9.292, 21.709], [9.314, 1.542, 23.469], [8.672, 9.45, 13.716], [2.315, 8.172, 22.004], [3.871, 1.371, 19.514], [0.565, 0.256, 23.097], [3.777, 5.334, 14.797], [4.075, 6.461, 19.338], [7.687, 7.909, 17.881], [5.814, 9.6, 23.535], [4.831, 6.598, 12.691], [9.315, 4.352, 23.528], [4.083, 4.867, 17.856], [5.842, 3.804, 18.232], [0.539, 8.31, 17.938], [9.14, 9.382, 17.927], [5.815, 1.54, 23.468], [7.565, 4.04, 21.711], [5.811, 6.791, 23.476], [6.159, 3.877, 15.945], [9.972, 1.14, 12.739], [4.762, 8.354, 12.441], [5.296, 5.495, 13.947], [5.826, 9.092, 16.061], [2.749, 2.199, 15.597], [8.091, 2.461, 14.922], [9.415, 8.21, 12.842], [1.125, 1.487, 16.008], [6.353, 2.657, 14.585], [2.385, 7.906, 19.857], [3.326, 10.373, 16.545], [1.894, 9.049, 14.03], [0.646, 0.343, 17.237], [8.812, 4.807, 15.697], [5.775, 3.854, 13.382], [4.524, 8.487, 10.702], [2.229, 7.555, 14.879], [5.108, 1.576, 11.646], [5.364, 1.32, 15.315], [4.353, 2.166, 17.614], [1.848, 9.057, 10.404]]}, "run_times": ["melt and quench of 2 cells with the learned potential PET-MAD, 64 runs (166 atoms): 2,185 to 6,612 s each on 4 vCPUs (AMD EPYC, Intel Xeon).", "r²SCAN relaxation, 128 runs (166 atoms): 106 to 1,053 s each on 16 vCPUs (AMD EPYC, Intel Xeon).", "HSE06 single point, 4 runs (166 atoms): 388 to 528 s each on 16 vCPUs (AMD EPYC)."]}